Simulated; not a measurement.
{"formula": "MgFe2(PO4)2(OH)2·8H2O", "space_group": "P-1", "property": "effective masses", "method": {"name": "r²SCAN+U without spin–orbit coupling or phonons, as the bare bands' conductivity masses, averaged over each edge's carriers at 300 K", "program": "The DFT code and BoltzTraP2 26.3.1"}, "notes": ["A carrier's mass is the harmonic mean over directions.", "The distance to the next band is the least at one k-point, among the states within 0.1 eV of the edge.", "The moments are held in their order, which a real crystal may have lost at 300 K. Another order, even of nearly the same energy, can halve or double a heavy mass.", "Values are capped at 50 mₑ. A heavier mass is only rough, and the interpolation's noise can make it far too light.", "These masses can depend strongly on the U, and with the same U two codes differed by a quarter in one of our tests. Real carriers in such a crystal may hop as small polarons, which are left out.", "The remaining notes are on the crystal's structure and ground state.", "In our tests on oxides, the gap in r²SCAN with a U missed measured ones by 0.5 eV on average, and was about as often too wide as too narrow.", "r²SCAN+U can choose the wrong magnetic order, or give one to a crystal that really has none."], "caution": "Some of these results are doubtful; see the notes after them.", "values": {"electron_mass_mₑ": "over 50", "electron_masses_by_direction_mₑ": {"at 3° from [1−10]": "over 50", "at 19° from a": "over 50", "normal to the ab plane": "over 50"}, "electron_density_of_states_mass_mₑ": 21, "effective_density_of_conduction_states_at_300_K_per_cm3": 2.5e+21, "distance_to_the_next_conduction_band_of_its_spin_eV": 0.04, "hole_mass_mₑ": 3.0, "hole_masses_by_direction_mₑ": {"along [1−10]": 1.1, "at 19° from [110]": 20, "normal to the ab plane": "over 50"}, "hole_density_of_states_mass_mₑ": 5.9, "effective_density_of_valence_states_at_300_K_per_cm3": 3.6e+20, "distance_to_the_next_valence_band_of_its_spin_eV": 0.01}, "structure": {"cell": {"a": 5.361, "b": 7.236, "c": 10.196, "alpha": 73.61, "beta": 78.71, "gamma": 68.05}, "sites": [["Mg", "1a", 0, 0, 0], ["Fe", "1f", 0.5, 0, 0.5], ["Fe", "1g", 0, 0.5, 0.5], ["H", "2i", 0.0861, 0.5972, 0.0919], ["H", "2i", 0.0859, 0.3102, 0.3137], ["H", "2i", 0.179, 0.5072, 0.7315], ["H", "2i", 0.2212, 0.6173, 0.9416], ["H", "2i", 0.3586, 0.9603, 0.7971], ["H", "2i", 0.4233, 0.6491, 0.1859], ["H", "2i", 0.4745, 0.9856, 0.1196], ["H", "2i", 0.4774, 0.4276, 0.2749], ["H", "2i", 0.4848, 0.6735, 0.4833], ["P", "2i", 0.0911, 0.93, 0.327], ["O", "2i", 0.0001, 0.5386, 0.6994], ["O", "2i", 0.077, 0.6902, 0.0022], ["O", "2i", 0.1675, 0.7163, 0.4263], ["O", "2i", 0.1829, 0.9059, 0.1786], ["O", "2i", 0.216, 0.9564, 0.657], ["O", "2i", 0.241, 0.0541, 0.3611], ["O", "2i", 0.3668, 0.2988, 0.4922], ["O", "2i", 0.3669, 0.9747, 0.8885], ["O", "2i", 0.4415, 0.4895, 0.8003]], "relaxed_in": "r²SCAN+U (U = 2.5 eV on Fe)", "starting_structure": "a measured one from the Crystallography Open Database"}, "ground_state": {"method": "r²SCAN+U", "program": "dft", "energy_above_hull_meV_per_atom": 0, "magnetic_order": "antiferromagnetic"}, "notes_on_the_results": {"notes": ["Electrons: 310 mₑ at 3° from [1−10], 1200 at 19° from a and 79000 normal to the ab plane, with a harmonic mean of 740. Their density-of-states mass, with all bands and valleys, is 21.3 mₑ. At the edge's own wavevector, the next band of its spin lies 0.05 eV higher. Among the states within 0.1 eV of the edge, that vertical distance falls to about 0.04 eV.", "Holes: 1.07 mₑ along [1−10], 19.8 at 19° from [110] and 1100 normal to the ab plane, with a harmonic mean of 3.04. Their density-of-states mass, with all bands and valleys, is 5.94 mₑ. At the edge's own wavevector, the next band of its spin lies 0.06 eV lower. Among the states within 0.1 eV of the edge, that vertical distance falls to about 0.01 eV.", "The magnetic cell is twice as large as the crystal's primitive cell. That folds the bands, so the next band can be the same one, brought from another wavevector."], "on_the_method": {"known_error": "We have no test on magnets or on bands as narrow as its electrons' and holes', whose masses depend strongly on the functional and the U, and whose real carriers often hop as small polarons."}}, "run_times": {"this_property": ["r²SCAN+U single point with band energies, 9 runs (82 atoms, 60 k-points, spin-polarised): from 48 s (bands at 1 k-point) to 4.0 min (bands at 269 k-points) on 16 vCPUs (AMD EPYC), summing to 25 min.", "BoltzTraP2, band interpolation and Boltzmann transport (82 atoms, 24 bands, 567 irreducible k-points): 10 s on 4 vCPUs (Intel Xeon).", "Together these used 6.6 vCPU-hours."]}}